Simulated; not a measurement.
{"formula": "CaTiIrO6", "space_group": "P-31c", "property": "electronic permittivity and Born charges", "method": {"name": "HSE06 perturbation theory, with the ions held, on the structure from r²SCAN, in its magnetic order and averaged over that order's domains", "program": "dft", "known_error": "In our tests of HSE06 on 15 magnetic insulators, beside four in which it gave no value or didn't finish, the electronic permittivity was typically 6% from the measured one, and no crystal's mean error was much over 10%, except in two compounds of Eu, whose values were 20 and 51% too high, but no tested crystal had a moment on a 4d or 5d metal."}, "notes": ["The indices and the reflectance, at normal incidence, hold well below the gap and above the vibrations, and the polarisability is by Clausius and Mossotti's relation. A single permittivity is a mean over directions, and the single index and the reflectance follow from the mean electronic permittivity. The principal indices are listed lowest first, and the birefringence is their spread.", "Tensors have x along a and y in the plane of a and b, and a Born tensor is that of the atom at its site's listed position, with a row for each direction of the field.", "The values leave out spin–orbit coupling.", "The remaining notes are on the crystal's structure and ground state.", "With spin–orbit coupling a gap in r²SCAN is usually too narrow, so it needn't be nearer the real one than the gap without.", "The magnetic orders were compared without spin–orbit coupling, which is strong on Ir, and can change which is lowest.", "r²SCAN can choose the wrong magnetic order, or give one to a crystal that really has none."], "caution": "Some of these results are doubtful; see the notes after them.", "values": {"electronic_permittivity": 5.77, "refractive_index": 2.4, "principal_refractive_indices": [1.92, 2.611, 2.611], "birefringence": 0.69, "reflectance_below_the_gap": 0.17, "electronic_polarisability_Å3_per_formula_unit": 16.7, "electronic_permittivity_tensor": [[6.82, 0, 0], [0, 6.82, 0], [0, 0, 3.69]], "born_charges_e": [{"site": "Ca", "mean": 2.88, "tensor": [[2.52, -0.5, 0], [0.5, 2.52, 0], [0, 0, 3.58]]}, {"site": "Ti", "mean": 5.91, "tensor": [[8.25, 0, 0], [0, 8.25, 0], [0, 0, 1.25]]}, {"site": "Ir", "mean": 6.71, "tensor": [[8.16, 0, 0], [0, 8.16, 0], [0, 0, 3.81]]}, {"site": "O", "mean": -2.58, "tensor": [[-3.9, -1.5, 0.06], [-1.22, -2.41, -0.56], [-0.09, -0.73, -1.44]]}]}, "structure": {"cell": {"a": 5.121, "c": 10.014}, "sites": [["Ca", "2b", 0, 0, 0], ["Ti", "2c", "1/3", "2/3", 0.25], ["Ir", "2d", "2/3", "1/3", 0.25], ["O", "12i", 0.0049, 0.3695, 0.6443]], "relaxed_in": "r²SCAN", "starting_structure": "a calculated one from the Alexandria database"}, "ground_state": {"method": "r²SCAN", "program": "dft", "energy_above_hull_meV_per_atom": 39, "magnetic_order": "antiferromagnetic", "kind_of_order_is_decided_in_this_method": false}, "notes_on_the_results": {"notes": ["Where the gap without exact exchange is narrow or closed, as it is here, HSE06's electronic permittivity can be far off.", "The structure's stability wasn't tested in HSE06. In r²SCAN a vibration at Γ is imaginary, at 56i cm⁻¹.", "The remaining notes are on the crystal's structure and ground state.", "The magnetic order is undecided, since the states that were compared may fill their orbitals differently.", "The ground state's band edges weren't searched for again with spin–orbit coupling, so its gap with that may be too wide.", "Without a U, the gap in r²SCAN of a compound with moments on an open d shell can be several times too narrow."]}, "run_times": {"this_property": ["HSE06 single point (36 atoms, 20 k-points, spin-polarised): 1.7 min on 16 vCPUs (Intel Xeon).", "HSE06 DFPT permittivity and Born charges with their ground state (36 atoms, 20 k-points, further k-points of its own for the field's response, spin-polarised): 17 min on 32 vCPUs (Intel Xeon).", "Together these used 9.4 vCPU-hours."]}}